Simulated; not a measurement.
{"step": "CH4* → CH3* + H*", "face": "Al₃Ta(110)", "about": "Part of a network of reactions for the thermal atomic layer deposition of Al3Ta on itself. The slab was cut from the crystal at rev-vdW-DF2's lattice (a = 3.846, c = 8.550 Å), and is 8.1 Å thick, with its lowest 57% of atoms held and Al outermost. In rev-vdW-DF2 it had the lowest surface energy of 23 endings of 9 low-index faces that aren't polar, each in its smallest cell, at chemical potentials midway between those of the film's equilibria with its two neighbouring solids. In rev-vdW-DF2's tests of this slab with Cl, CO and an adatom, a finer k-mesh than the energies' moved an energy of adsorption by up to 0.01 eV (0.7%), a wider cell (where the site was the same) by 0.01 eV (0.6%), and more held layers by 0.04 eV (2.3%), where the percentages are of those energies' mean size.", "method": "Plane-wave PAW DFT in our DFT code. rev-vdW-DF2 made the structures and vibrations, from starts that learned potentials proposed, and r²SCAN+rVV10, optB88-vdW and RPBE are single points on those structures. optB88-vdW is close kin to rev-vdW-DF2, so their agreement shows little, and RPBE has no dispersion, so it binds large fragments too weakly. A star marks what is adsorbed. Each fragment is alone in its cell on a clean face, where a film that grows is crowded and rough. Energies are electronic, with no zero-point energy unless they say so. The slab is Al66Ta18, with its lowest 48 atoms held, in a cell of 1.40 nm² by 25 Å, with a dipole correction. Its k-mesh is 2×2 shifted for structures and 3×3 for energies, which are extrapolated from a Gaussian smearing of 0.2 eV. Each energy had a search for lower electronic states. rev-vdW-DF2's also tested for a magnet, and the other methods have spin only where it found one. Wavenumbers are with the slab held still, so by the reduced mass the stretch of a bond to one of its atoms is too low, by up to about half where that atom is much the lighter. Reactants and products are each at their lowest found, and apart, from runs that aren't among those timed here. Free molecules and solids were relaxed in rev-vdW-DF2 too, in cells and meshes of their own, and each method has one cutoff for them and the slab. Atoms count as bonded within 1.22 times the sum of their covalent radii plus 0.1 Å, and hollows of different stacking aren't told apart.", "search": "The learned potential PET-MAD began 18 scans and 40 guesses with the bonds half made, and refined the lowest, which it also tried at 24 other places. Another learned potential climbed from 32 copies of the lowest tops. DFT tried 3 of the lowest paths, and a lower one may exist. Moves between sites and conformers are taken to be faster than the step. One calculator jumped between all these structures, which is the likely cause of any warning on its trajectory's energy.", "known_errors": ["Against 15 barriers of small molecules on Ru, Rh, Ir and NiAl, derived from measurements (three are those of functionals that match molecular beams, one of them RPBE), the mean absolute error was 0.41 eV (46% of the mean size) in rev-vdW-DF2, 0.50 (55%) in r²SCAN+rVV10, 0.35 (39%) in optB88-vdW and 0.16 (18%) in RPBE. On average rev-vdW-DF2 put the 7 from the gas 0.56 eV (77%) too low, the 5 splittings on the surface 0.29 eV (31%) too low and the 3 recombinations 0.28 eV (22%) too high. In rev-vdW-DF2, 29 differences between them of over 0.2 eV (0.87 on average) were 58% off, and 86% had the right sign. So rev-vdW-DF2 missed our pass mark (0.2 eV and 25%, with differences under 50% off and 85% right in sign). RPBE met it. Trends between faces are barely tested. No measured case had a halogen, a precursor or a large ligand, or was on Mo or a silicide.", "A random 162 steps were searched again on PET-MAD alone, about three times as hard and from another seed. In rev-vdW-DF2 its top was over 0.1 eV lower (about 14% of a typical barrier) in 24, and that much higher in 11. Only 10 of the lower ones were converged saddles that lead to the products, and those were at most 0.5 eV lower.", "As a test of the program alone, VASP made r²SCAN+rVV10 single points on the same structures for 1099 steps of smaller fragments without spin. Its barriers differed from our DFT code's by a mean 0.004 eV (0.6% of their mean size), and by at most 0.03."], "outcome": "The top is a saddle that was converged on DFT's forces, with a negative curvature along its mode. DFT relaxations from its two sides gave the structures before and after it. Those could stop at 0.05 eV/Å, so either may be a shelf and no true minimum.", "top_above_the_reactants_eV": {"rev-vdW-DF2": 1.68, "r²SCAN+rVV10": 1.75, "optB88-vdW": 1.71, "RPBE": 1.83, "range": "0.15 eV, 9% of their mean size (0.07 eV without RPBE)"}, "top_above_the_free_molecule_eV": {"rev-vdW-DF2": 1.54, "r²SCAN+rVV10": 1.61, "optB88-vdW": 1.55, "RPBE": 1.88, "range": "0.34 eV, 21% of their mean size (0.07 eV without RPBE)", "signs": "agree"}, "reaction_energy_eV": {"rev-vdW-DF2": 0.53, "r²SCAN+rVV10": 0.6, "optB88-vdW": 0.49, "RPBE": 0.67, "range": "0.18 eV, 31% of their mean size (0.11 eV without RPBE)", "signs": "agree"}, "rates": {"about": "By transition-state theory, at kT/h over the highest in free energy of the top and the two sides, with no tunnelling, diffusion or count of equivalent paths. Where two fragments meet, a constant is per site, and is to be multiplied by both coverages. The adsorbate's atoms vibrate harmonically on a rigid slab, with imaginary modes and those under 50 cm⁻¹ raised to that, which understates the entropy of what is loosely bound.", "°C": [200, 300, 400], "forward": {"rev-vdW-DF2_zero_point_change_to_the_top_eV": -0.16, "rev-vdW-DF2_prefactor_over_the_top_at_300_°C_per_s": "5.7e+10", "log10_rate_constant_per_s": {"rev-vdW-DF2": [-5.4, -2.6, -0.6], "r²SCAN+rVV10": [-6.1, -3.2, -1.1], "optB88-vdW": [-5.7, -2.9, -0.8], "RPBE": [-7.0, -3.9, -1.8], "range": [1.6, 1.3, 1.2], "range_without_RPBE": [0.7, 0.6, 0.5]}}, "backward": {"rev-vdW-DF2_zero_point_change_to_the_top_eV": -0.03, "rev-vdW-DF2_prefactor_over_the_top_at_300_°C_per_s": "5.6e+12", "log10_rate_constant_per_s": {"rev-vdW-DF2": [0.7, 2.9, 4.4], "r²SCAN+rVV10": [0.7, 2.9, 4.4], "optB88-vdW": [-0.1, 2.2, 3.8], "RPBE": [0.6, 2.8, 4.3], "range": [0.8, 0.7, 0.6], "range_without_RPBE": [0.8, 0.7, 0.6]}}, "from_the_gas": {"about": "Of an ideal gas that is trapped at every collision, and then either leaves or takes this step, on 15 sites a nm².", "collisions_per_site_and_s_at_10_Pa": [20000.0, 18000.0, 17000.0], "log10_chance_per_collision": {"rev-vdW-DF2": [-16.8, -14.0, -12.0], "r²SCAN+rVV10": [-17.5, -14.6, -12.5], "optB88-vdW": [-16.8, -14.0, -12.1], "RPBE": [-20.4, -17.0, -14.6], "range": [3.6, 3.0, 2.6], "range_without_RPBE": [0.7, 0.6, 0.5]}}}, "in_rev-vdW-DF2": {"apart": {"CH4*": "no bond to the slab", "CH3*": "C to 1 Al", "H*": "H to 2 Al"}, "along_the_path": {"before": {"eV_against_the_top_on_the_structures_mesh": -1.64, "parting_C1–H4_Å": 1.1, "bonded": "no bond to the slab"}, "top": {"eV_against_the_top_on_the_structures_mesh": 0.0, "parting_C1–H4_Å": 1.61, "bonded": "C to 1 Al; H to 2 Al"}, "after": {"eV_against_the_top_on_the_structures_mesh": -0.99, "parting_C1–H4_Å": 2.71, "bonded": "C to 1 Al; H to 2 Al"}}, "at_the_top": {"bonds_to_the_slab_Å": {"C1–Al(s)": [2.21], "H4–Al(s)": [1.74, 1.96]}, "own_bonds_Å": {"C1–H2": 1.1, "C1–H3": 1.1, "C1–H5": 1.1}, "bader_charge_e": -0.97, "bader_charges_e": {"C1": -0.46, "H2": 0.01, "H3": 0.02, "H4": -0.56, "H5": 0.02}, "work_function_eV": {"clean": 4.01, "with_it": 4.0}, "largest_move_of_a_slab_atom_Å": 0.19, "wavenumbers_cm-1": "1238i 72 78 173 324 378 713 775 1100 1331 1393 1452 2914 3000 3047", "structure_Å": "C1 0.00 0.00 2.39; H2 0.84 -0.70 2.53; H3 -0.81 -0.33 3.05; H4 -1.23 0.07 1.34; H5 0.30 1.02 2.64; Al(s) 0.07 -0.05 0.18; Al(s) -2.68 -0.06 0.03"}}, "notes": ["No barrier was sought between the gas and its adsorbed state."], "run_times": ["a search for a fragment's poses with the learned potential PET-MAD (89 atoms): 128 s on 16 vCPUs (AMD EPYC).", "a search for a step's saddles with the learned potential PET-MAD (89 atoms): 970 s on 16 vCPUs (AMD EPYC).", "rev-vdW-DF2 search for a saddle and its ends in our DFT code, with the learned potential PET-MAD choosing the steps (89 atoms): 806 s on 16 vCPUs (AMD EPYC).", "rev-vdW-DF2 relaxation of a slab in our DFT code (84 atoms): 35 s on 16 vCPUs (AMD EPYC).", "rev-vdW-DF2 single point on a slab in our DFT code, with a search for lower electronic states, 3 runs (84 to 89 atoms): 18 to 586 s each on 16 vCPUs (AMD EPYC, Intel Xeon).", "r²SCAN+rVV10 single point on a slab in our DFT code, with a search for lower electronic states, 2 runs (84 to 89 atoms): 126 to 324 s each on 16 vCPUs (AMD EPYC, Intel Xeon).", "optB88-vdW single point on a slab in our DFT code, with a search for lower electronic states, 2 runs (84 to 89 atoms): 29 to 81 s each on 16 vCPUs (AMD EPYC, Intel Xeon).", "RPBE single point on a slab in our DFT code, with a search for lower electronic states, 2 runs (84 to 89 atoms): 28 to 43 s each on 16 vCPUs (AMD EPYC).", "searches for saddles and their ends with a learned potential, and not DFT (89 atoms): 10 s on one shared H100.", "rev-vdW-DF2 force constants of an adsorbate by finite differences in our DFT code (89 atoms): 500 s on 16 vCPUs (AMD EPYC)."]}